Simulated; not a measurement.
{"formula": "HoMo6S8", "space_group": "R-3", "property": "electric field gradients and quadrupole couplings", "method": {"name": "r²SCAN", "program": "our DFT code", "known_error": "In our tests on 74 crystals, 83 quadrupole couplings of various elements lay typically 10% from the measured ones, and within 25% four times in five, though small ones can be far off."}, "notes": ["The gradients are for atoms at rest. Vzz is the tensor's principal value of largest size. A coupling is the size of eQVzz/h, for the isotope's tabulated quadrupole moment Q (Stone, IAEA, INDC(NDS)-0833, 2021). A site's number counts its element's sites in the structure's order.", "In our tests on five metals of lanthanides with 4f in the core, each relaxed in both codes, our DFT code's and VASP's gradients at atoms other than the lanthanide and Pt differed by up to a quarter, and small ones and their asymmetries by more.", "Any hyperfine field from the 4f moments of Ho is left out.", "The remaining notes are on the crystal's structure and ground state.", "Ho is calculated as trivalent, with its 4f electrons held in the core, so their moment and levels are left out. Its PAW file is pslibrary's, regenerated with an added f projector that was set by agreement with VASP."], "caution": "Some of these results are doubtful; see the notes after them.", "structure": {"cell": {"a": 9.121, "c": 11.3}, "sites": [["Ho", "3a", 0, 0, 0], ["Mo", "18f", 0.0182, 0.1758, 0.4022], ["S", "6c", 0, 0, 0.2377], ["S", "18f", 0.0027, 0.6219, 0.7488]], "relaxed_in": "r²SCAN", "starting_structure": "a measured one from the Crystallography Open Database"}, "values": {"sites": {"Ho": {"Vzz_1e21_V_per_m2": null}, "Mo": {"Vzz_1e21_V_per_m2": 3.73, "asymmetry": 0.74, "isotope": "95Mo", "quadrupole_coupling_size_MHz": 1.99, "highest_NQR_line_MHz": 0.548}, "S1": {"Vzz_1e21_V_per_m2": 1.16, "asymmetry": 0.0, "Vzz_axis": "along c (towards a neighbouring Ho)", "isotope": "33S", "quadrupole_coupling_size_MHz": 1.94, "highest_NQR_line_MHz": 0.97}, "S2": {"Vzz_1e21_V_per_m2": -3.74, "asymmetry": 0.27, "Vzz_axis": "at 57° to its shortest bond (to Mo)", "isotope": "33S", "quadrupole_coupling_size_MHz": 6.28, "highest_NQR_line_MHz": 3.18}}}, "ground_state": {"method": "r²SCAN", "program": "our DFT code", "energy_above_hull_meV_per_atom": 0, "magnetic_order_without_4f_moments": "none"}, "notes_on_the_results": {"notes": ["In 10²¹ V/m², Vzz comes out as −22.0 (asymmetry 0.00) at Ho. That isn't given as a value, since the 4f electrons are frozen as a round shell, which leaves out their own gradient.", "By Löwdin's projections, S1's p orbital along the axis of Vzz holds 1.49 electrons, and the two across it 1.53 each on average; S2's p orbital along the axis of Vzz holds 1.58 electrons, and the two across it 1.49 each on average. These counts move charge from anions to cations, so they compare only between sites with like neighbours, and to about 0.03 electron. In our tests an imbalance of under 0.2 electron followed the gradient poorly.", "At Mo, a coarser mesh of k-points may change the gradient by up to a quarter, or by 0.04 × 10²¹ V/m² where it is small.", "The remaining notes are on the crystal's structure and ground state.", "The ground state's Fermi level lies about 0.2 eV below a gap of about 1.1 eV, with 1 hole between them for every 15 atoms."]}, "run_times": {"this_property": ["Our DFT code, r²SCAN single point with electric field gradients, 2 runs (15 atoms): 11 s (432 k-points) and 16 s (686 k-points) on 16 vCPUs (AMD EPYC).", "Our DFT code, r²SCAN single point (15 atoms, 432 k-points): 17 s on 16 vCPUs (AMD EPYC).", "Together these used 12 vCPU-minutes."]}}